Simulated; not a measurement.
{"formula": "CsPmSnS3", "space_group": "P2_1/m", "property": "band gap", "method": {"name": "HSE06, without phonons or spin–orbit coupling, but for the values that name the coupling", "program": "our DFT code", "known_error": "In our tests on six semiconductors with 4f electrons in the core, HSE06's gap was narrower than the measured one, mostly an edge of absorption, by 0.35 eV on average and by up to 0.6."}, "notes": ["HSE06's band edges were sought on its k-mesh, at points where the ground state's bands lie at or near their edges, and where its own levels pointed to a narrower gap. So a place that symmetry doesn't fix is usually taken from those bands, and is only rough.", "Real 4f levels can lie within the gap, and absorb light below it.", "Coordinates of k are in the reciprocal axes of the conventional cell.", "The remaining notes are on the crystal's structure and ground state.", "Pm is calculated as trivalent, with its 4f electrons held in the core, so their moment and levels are left out. Its PAW file is pslibrary's, regenerated with an added f projector that was set by agreement with VASP.", "The ground state's values with spin–orbit coupling are our DFT code's without it, plus the changes that VASP finds in r²SCAN, since our DFT code can't add it with our PAW files that hold 4f electrons in the core."], "values": {"band_gap_eV": 1.75, "gap_type": "indirect", "valence_top_at": "near k = (0.46, 0.09, −0.45)", "conduction_bottom_at": "Γ", "least_direct_gap_eV": 1.82, "least_direct_gap_at": "Γ", "band_gap_with_spin_orbit_eV": 1.73, "least_direct_gap_with_spin_orbit_eV": 1.8}, "structure": {"cell": {"a": 8.838, "b": 4.096, "c": 11.434, "beta": 109.34}, "sites": [["Cs", "2e", 0.2315, 0.25, 0.2662], ["Pm", "2e", 0.6402, 0.25, 0.1488], ["Sn", "2e", 0.1455, 0.25, 0.5636], ["S", "2e", 0.1211, 0.25, 0.7764], ["S", "2e", 0.5881, 0.25, 0.8967], ["S", "2e", 0.6567, 0.25, 0.4045]], "relaxed_in": "r²SCAN+rVV10", "starting_structure": "a calculated one from the Alexandria database"}, "ground_state": {"method": "r²SCAN+rVV10", "program": "our DFT code", "energy_above_hull_meV_per_atom": 27, "band_gap_eV": 1.43, "band_gap_with_spin_orbit_eV": 1.41, "magnetic_order_without_4f_moments": "none"}, "notes_on_the_results": {"notes": ["The gap with spin–orbit coupling is HSE06's, less the 0.02 eV that the coupling takes from the gap in VASP's r²SCAN on this structure. That is only an estimate. The least direct gap with it is estimated in the same way. The coupling can't be added in our DFT code, since our PAW files with 4f electrons in the core are only scalar-relativistic."]}, "run_times": {"this_property": ["Our DFT code, HSE06 single point with band energies (12 atoms, 48 k-points, bands at 4 k-points): 2.7 min on 32 vCPUs (Intel Xeon)."]}}